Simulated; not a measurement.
{"formula": "SrAg2GaF8", "space_group": "P2/m", "property": "phonon spectrum", "method": {"name": "harmonic phonons by finite displacements in r²SCAN", "program": "Our DFT code for the forces and phonopy 4.13 for the interpolation, with our own scripts for the force constants and sums", "known_error": "In our tests of r²SCAN, 11 of 136 crystals with a measured structure had an imaginary mode, and in 7 crystals whose lowest mode was at 20i to 73i cm⁻¹, VASP's lay within 9 cm⁻¹ of it."}, "notes": ["The force constants are from frozen waves at 8 distinct wavevectors, on a superlattice that is at least 9 Å across.", "The LO–TO splitting is from Born charges and ε∞ found by perturbation theory in our DFT code with PBEsol+U, on the crystal as relaxed in PBEsol+U, with a U of 5 eV on Ag, so the longitudinal modes and the highest frequency are less sure than the rest.", "The optical frequencies at Γ are without the shift of the longitudinal modes.", "The zone's boundary is listed only where a wave doubles the cell.", "The dispersion's lines are in the reciprocal axes of the conventional cell, and run from Γ up to the wave that doubles the primitive cell. A point with * is interpolated, which is least sure for the lowest branches, and can make a real mode imaginary. At ζ = 0 the longitudinal modes have their shift for that direction. On a superlattice under 10 Å across, a low mode with * can be off by half or more, as one was in our test of HfVGe.", "A negative frequency is an imaginary one.", "Wavevectors q are in the reciprocal axes of the conventional cell.", "The remaining notes are on the crystal's structure and ground state.", "r²SCAN can choose the wrong magnetic order, or give one to a crystal that really has none."], "caution": "Some of these results are doubtful; see the notes after them.", "structure": {"cell": {"a": 4.555, "b": 7.035, "c": 5.331, "beta": 96.16}, "sites": [["Ag", "2i", 0, 0.2618, 0], ["Sr", "1g", 0.5, 0, 0.5], ["Ga", "1h", 0.5, 0.5, 0.5], ["F", "2m", 0.0267, 0, 0.2409], ["F", "2n", 0.1365, 0.5, 0.2808], ["F", "4o", 0.3874, 0.2999, 0.7084]], "relaxed_in": "r²SCAN", "starting_structure": "a calculated one from the Alexandria database"}, "values": {"has_imaginary_modes": true, "most_imaginary_frequency_cm-1": -42, "most_imaginary_at": "q = (0, 1/2, 0)", "highest_frequency_cm-1": 534, "optical_frequencies_at_gamma_cm-1": [-31, 38, 74, 89, 94, 99, 114, 128, 136, 147, 160, 162, 183, 202, 220, 224, 226, 233, 254, 268, 289, 296, 299, 311, 318, 343, 355, 363, 390, 406, 465, 491, 528], "highest_longitudinal_frequency_at_gamma_cm-1": 534, "frequencies_at_zone_boundary_cm-1": {"q = (0, 1/2, 0)": [-42, 39, 40, 43, 67, 74, 80, 91, 123, 136, 137, 147, 159, 170, 172, 187, 187, 194, 213, 224, 249, 261, 262, 284, 285, 303, 319, 339, 356, 357, 362, 393, 406, 466, 523, 528], "q = (1/2, 0, 0)": [-36, 30, 39, 68, 74, 75, 79, 82, 99, 103, 120, 126, 147, 153, 186, 194, 209, 226, 229, 234, 243, 259, 262, 283, 289, 313, 320, 332, 343, 368, 371, 380, 457, 466, 492, 521], "q = (1/2, 0, 1/2)": [-32, 20, 37, 41, 66, 77, 88, 106, 107, 117, 128, 130, 141, 169, 179, 199, 220, 220, 232, 239, 240, 249, 272, 285, 295, 312, 325, 327, 328, 356, 380, 416, 418, 462, 485, 520], "q = (1/2, 1/2, 1/2)": [-29, 35, 51, 85, 87, 96, 109, 111, 116, 116, 119, 130, 153, 158, 179, 197, 201, 218, 225, 234, 250, 260, 282, 291, 291, 306, 307, 319, 345, 363, 375, 379, 418, 460, 495, 521], "q = (1/2, 1/2, 0)": [-17, 48, 62, 67, 67, 82, 87, 99, 103, 119, 135, 149, 158, 164, 168, 194, 198, 206, 214, 232, 253, 255, 265, 271, 285, 306, 310, 319, 360, 368, 384, 396, 414, 459, 498, 521], "q = (0, 0, 1/2)": [17, 48, 52, 64, 64, 65, 81, 86, 94, 113, 115, 141, 153, 165, 192, 192, 199, 204, 224, 239, 250, 262, 277, 301, 304, 316, 317, 323, 336, 357, 363, 370, 419, 485, 521, 525], "q = (0, 1/2, 1/2)": [50, 50, 52, 60, 68, 71, 84, 87, 118, 127, 131, 149, 165, 167, 176, 180, 207, 209, 224, 249, 249, 259, 282, 289, 300, 307, 319, 332, 336, 339, 364, 393, 418, 467, 491, 526]}, "dispersion_cm-1": {"(ζ, 0, 0)": {"ζ = 0": [0, 0, 0, 38, 54, 89, 94, 97, 100, 114, 128, 136, 147, 160, 163, 183, 202, 220, 224, 226, 233, 268, 286, 296, 299, 311, 318, 321, 343, 355, 363, 390, 460, 467, 491, 528], "ζ = 1/4*": [34, 35, 40, 40, 59, 64, 90, 91, 102, 107, 122, 128, 153, 162, 176, 178, 217, 218, 226, 230, 234, 263, 277, 289, 291, 314, 319, 325, 345, 366, 366, 381, 460, 465, 491, 524], "ζ = 1/2": [-36, 30, 39, 68, 74, 75, 79, 82, 99, 103, 120, 126, 147, 153, 186, 194, 209, 226, 229, 234, 243, 259, 262, 283, 289, 313, 320, 332, 343, 368, 371, 380, 457, 466, 492, 521]}, "(0, ζ, 0)": {"ζ = 0": [-31, 0, 0, 0, 38, 74, 94, 99, 100, 114, 128, 136, 160, 162, 179, 202, 220, 224, 226, 231, 254, 268, 282, 289, 296, 299, 312, 343, 355, 363, 387, 390, 406, 465, 528, 534], "ζ = 1/4*": [-37, 14, 29, 47, 48, 64, 86, 95, 109, 127, 132, 138, 156, 172, 177, 194, 207, 217, 224, 237, 245, 256, 266, 286, 298, 302, 312, 344, 353, 363, 375, 392, 406, 466, 526, 529], "ζ = 1/2": [-42, 39, 40, 43, 67, 74, 80, 91, 123, 136, 137, 147, 159, 170, 172, 187, 187, 194, 213, 224, 249, 261, 262, 284, 285, 303, 319, 339, 356, 357, 362, 393, 406, 466, 523, 528]}, "(0, 0, ζ)": {"ζ = 0": [-31, 0, 0, 0, 38, 78, 89, 94, 102, 114, 131, 136, 147, 160, 169, 183, 202, 220, 226, 231, 233, 264, 272, 296, 299, 311, 318, 329, 343, 355, 363, 390, 408, 491, 519, 528], "ζ = 1/4*": [10, 30, 43, 43, 59, 76, 78, 94, 95, 110, 120, 139, 155, 165, 178, 179, 203, 217, 225, 232, 240, 262, 275, 300, 302, 309, 320, 328, 341, 350, 366, 381, 414, 488, 520, 527], "ζ = 1/2": [17, 48, 52, 64, 64, 65, 81, 86, 94, 113, 115, 141, 153, 165, 192, 192, 199, 204, 224, 239, 250, 262, 277, 301, 304, 316, 317, 323, 336, 357, 363, 370, 419, 485, 521, 525]}}, "density_of_states": {"bin_width_cm-1": 40, "percent_of_modes": [3, 11, 11, 9, 9, 11, 8, 10, 7, 7, 3, 3, 3, 3], "percent_imaginary": 1.6}, "mean_frequency_cm-1": null, "zero_point_energy_meV_per_atom": null, "vibrational_entropy_J_per_K_mol_atoms": null, "isochoric_heat_capacity_J_per_K_mol_atoms": null}, "ground_state": {"method": "r²SCAN", "program": "our DFT code", "energy_above_hull_meV_per_atom": 64, "magnetic_order": "ferromagnetic", "kind_of_order_is_decided_in_this_method": false}, "notes_on_the_results": {"notes": ["There are imaginary modes at 6 of the 8 wavevectors that were calculated. The lowest calculated mode is 42i cm⁻¹ at q = (0, 1/2, 0). It has 44% of its kinetic energy on Ag, 34% on Sr and 22% on F. So the crystal would distort at 0 K, unless zero-point motion prevents it. Heat can make such a structure stable, which harmonic phonons can't show.", "The sums over the modes don't count as values, since they need every mode to be real. With every imaginary mode, which is 1.6% of all, taken as a real one of the same size, the sums over the zone give a mean frequency of 229 cm⁻¹, a zero-point energy of 42.6 meV per atom, and at 298 K an entropy of 29.9 and a heat capacity of 22.0 J/(K·mol of atoms).", "The forces are those of its calculated ferromagnetic order at 0 K.", "The remaining notes are on the crystal's structure and ground state.", "The magnetic order is undecided, since the lowest states are too close to rank with confidence.", "The gap depends on the order: in r²SCAN and on the same k-points, another state, with opposed spins and no net moment, has a gap that is 0.22 eV wider.", "Without a U, the gap in r²SCAN of a compound with moments on an open d shell can be several times too narrow."]}, "run_times": {"this_property": ["Our DFT code, r²SCAN single point, 104 runs (spin-polarised): from 17 s (12 atoms, 320 k-points) to 94 s (24 atoms, 160 k-points) on 16 vCPUs, summing to 93 min.", "Our DFT code, PBEsol+U single point, 4 runs (12 atoms, spin-polarised): from 8 s (36 k-points, light settings) to 11 s (60 k-points) on 4 vCPUs (AMD EPYC), summing to 39 s.", "Our DFT code, PBEsol+U single point (12 atoms, 256 k-points, spin-polarised): 13 s on 16 vCPUs (AMD EPYC).", "Our DFT code, PBEsol+U search for the lowest filling of the orbitals, 2 runs (12 atoms, 20 k-points, spin-polarised, light settings): 6 to 7 s each on 4 vCPUs (AMD EPYC).", "Our DFT code, PBEsol+U relaxation, 3 runs (12 atoms, spin-polarised): from 5 s (108 k-points, 2 steps) to 19 s (120 k-points, 9 steps) on 16 vCPUs (AMD EPYC), summing to 38 s.", "Our DFT code, PBEsol+U single point with band energies, 2 runs (12 atoms, 224 k-points, spin-polarised): 12 s (bands at 21 k-points) and 22 s (bands at 234 k-points) on 16 vCPUs (AMD EPYC).", "Our DFT code, PBEsol+U DFPT permittivity and Born charges with their ground state (12 atoms, 224 k-points, further k-points of its own for the field's response, spin-polarised): 68 s on 16 vCPUs (AMD EPYC).", "phonopy, phonon spectrum and thermal properties from given force constants (12 atoms): 3 s on 4 vCPUs (AMD EPYC).", "phonopy, phonon density of states from given force constants (12 atoms): 2 s on 4 vCPUs (AMD EPYC).", "phonopy, phonon dispersion from given force constants (12 atoms): 1 s on 4 vCPUs (AMD EPYC).", "Together these used 26 vCPU-hours."]}}